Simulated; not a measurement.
{"formula": "Rb3PrSm2Se6", "space_group": "C2/m", "property": "effective masses", "method": {"name": "r²SCAN+rVV10 without spin–orbit coupling or phonons, as the bare bands' conductivity masses, averaged over each edge's carriers at 300 K", "program": "Our DFT code and BoltzTraP2 26.3.1", "known_error": "We have no test with 4f electrons in the core, and in our tests against HSE06 with spin–orbit coupling, r²SCAN's mean masses were 8% off for the electrons of 12 semiconductors and 13% off for the holes of nine, which were mostly too light."}, "notes": ["A carrier's mass is the harmonic mean over directions.", "The distance to the next band is the least at one k-point, among the states within 0.1 eV of the edge.", "Real 4f levels, which are left out, can lie within the gap, and then take the place of a band edge.", "Spin–orbit coupling splits a degenerate valence top, and can make the holes' density-of-states mass lighter.", "Coordinates of k are in the reciprocal axes of the conventional cell.", "The remaining notes are on the crystal's structure and ground state.", "Pr and Sm are calculated as trivalent, with their 4f electrons held in the core, so those moments and levels are left out. Their PAW files are pslibrary's, regenerated with an added f projector that was set by agreement with VASP.", "Sm's empty 4f level may really lie below the conduction band, and narrow the gap.", "The gap in r²SCAN+rVV10 is usually too narrow, unless a real 4f level lies inside it."], "structure": {"cell": {"a": 7.462, "b": 12.924, "c": 8.292, "beta": 107.46}, "sites": [["Rb", "2a", 0, 0, 0], ["Rb", "4g", 0, 0.3345, 0], ["Pr", "2d", 0, 0.5, 0.5], ["Sm", "4h", 0, 0.1668, 0.5], ["Se", "4i", 0.2289, 0, 0.7022], ["Se", "8j", 0.2368, 0.3308, 0.7027]], "relaxed_in": "r²SCAN+rVV10", "starting_structure": "a calculated one from the Alexandria database"}, "values": {"electron_mass_mₑ": 0.53, "electron_masses_by_direction_mₑ": {"along b": 0.47, "along a": 0.47, "normal to the ab plane": 0.71}, "electron_density_of_states_mass_mₑ": 1.3, "effective_density_of_conduction_states_at_300_K_per_cm3": 3.8e+19, "conduction_bottom_at": "zone-boundary point k = (0, 1, 0)", "distance_to_the_next_conduction_band_eV": 0.33, "hole_mass_mₑ": 0.77, "hole_masses_by_direction_mₑ": {"along a": 0.56, "along b": 0.56, "normal to the ab plane": 3.1}, "hole_density_of_states_mass_mₑ": 1.4, "effective_density_of_valence_states_at_300_K_per_cm3": 4.4e+19, "valence_top_at": "Γ", "distance_to_the_next_valence_band_eV": 0.0}, "ground_state": {"method": "r²SCAN+rVV10", "program": "our DFT code", "energy_above_hull_meV_per_atom": 1, "magnetic_order_without_4f_moments": "none"}, "notes_on_the_results": {"notes": ["Two bands meet at the valence top, to within 5 meV."]}, "run_times": {"this_property": ["Our DFT code, r²SCAN+rVV10 single point with band energies, 6 runs (12 atoms, 3×3×3 k-mesh): from 14 s to 33 s (both of those: bands at 320 k-points) on 16 vCPUs, summing to 2.5 min.", "BoltzTraP2, band interpolation and Boltzmann transport (12 atoms, 6 bands, 705 irreducible k-points): 37 s on 4 vCPUs (AMD EPYC).", "Together these used 42 vCPU-minutes."]}}